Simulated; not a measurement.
{"formula": "Na4PbSi2Se6", "space_group": "C2", "property": "refractive index and optical absorption", "method": {"name": "r²SCAN with spin–orbit coupling, by independent particles, with the shift that would give HSE06's gap without the coupling, and without excitons, local fields or phonons", "program": "dft", "known_error": "In our tests it missed 15 measured gaps of compounds of Tl, Pb or Bi by 0.4 eV on average, mostly too low, and eight refractive indices were 4% too high."}, "notes": ["Each transition is smeared by 0.1 eV, which limits how well an onset is placed.", "The remaining notes are on the crystal's structure and ground state.", "The gap in r²SCAN+rVV10 is typically 20 to 30% too narrow, by our tests.", "With spin–orbit coupling a gap in r²SCAN+rVV10 is usually too narrow, so it needn't be nearer the real one than the gap without."], "values": {"refractive_index_at_long_wavelengths": 2.47, "electronic_permittivity": 6.08, "refractive_index_at_589_nm": 2.7, "refractive_index_at_589_nm_by_polarisation": {"perpendicular to the ab plane": 2.58, "along b": 2.76, "along a": 2.77}, "birefringence_at_long_wavelengths": 0.149, "birefringence_at_589_nm": 0.188, "abbe_number": null, "onset_of_direct_absorption_at_1_per_μm_eV": 2.61, "onset_above_band_gap_eV": 0.32, "onset_of_direct_absorption_at_10_per_μm_eV": 2.9, "direct_absorption_at_589_nm_per_μm": 0, "efficiency_of_an_ideal_solar_cell_0.5_μm_thick_by_direct_absorption_percent": 9.1}, "structure": {"cell": {"a": 7.034, "b": 12.147, "c": 7.873, "beta": 107.39}, "sites": [["Na", "2a", 0, 0, 0], ["Na", "2a", 0, 0.3206, 0], ["Na", "2a", 0, 0.6498, 0], ["Na", "2b", 0, 0.4893, 0.5], ["Pb", "2b", 0, 0.1585, 0.5], ["Si", "4c", 0.0503, 0.8239, 0.6551], ["Se", "4c", 0.2263, 0.8261, 0.2512], ["Se", "4c", 0.2326, 0.6673, 0.747], ["Se", "4c", 0.2408, 0.9771, 0.7492]], "relaxed_in": "r²SCAN+rVV10", "starting_structure": "a calculated one from the Materials Project"}, "ground_state": {"method": "r²SCAN+rVV10", "program": "dft", "energy_above_hull_meV_per_atom": 0, "magnetic_order": "none"}, "notes_on_the_results": {"notes": ["Every transition is moved up by 0.30 eV, which without the coupling would make the least direct gap 2.81 eV, as in HSE06. The coupling narrows r²SCAN's least direct gap by 0.25 eV, to 2.26 eV, which the shift makes 2.56 eV. It narrows r²SCAN's band gap by 0.43 eV, and the same change turns the 2.72 eV in HSE06 into 2.29 eV.", "Some polarisation reaches 1 per μm at 2.56 eV, and at 2.65 eV all of them do, a spread of 0.09 eV. The first polarisation lies at 29° from c and the last at 14° from a, 88° apart.", "Up to 10 eV, the mean ε₂, smoothed by 0.1 eV, has peaks of 7.2 at 4.3 eV, 8.3 at 5.5 eV and 7.1 at 7.8 eV.", "The mean index rises by 0.2964 from 656 to 486 nm, for an Abbe number of 5.8, which doesn't count, since the crystal absorbs at or near those wavelengths.", "Sunlight (AM1.5G) offers 9.1 mA/cm² above the band gap of 2.29 eV, of which a film 500 nm thick on a mirror, with no reflection at its front, absorbs 5.0 by direct transitions. With only the radiative loss of a perfect absorber with that gap, a film's efficiency would be 9.1%.", "Without the coupling, by the same functional and shift, absorption would reach 1 per μm at 2.95 eV, which is 0.23 eV above its band gap of 2.72 eV; the spread between polarisations would be 0.40 eV; the index at 589 nm would be 2.61; the Abbe number would be 9.5; a film's efficiency would be 4.9%."]}, "run_times": {"this_property": ["r²SCAN single point, 2 runs (13 atoms): 16 s (30 k-points) and 21 s (135 k-points) on 4 vCPUs.", "r²SCAN single point with band energies, 2 runs (13 atoms, 30 k-points): 8 s (bands at 58 k-points) and 15 s (bands at 78 k-points) on 16 vCPUs.", "r²SCAN single point with band energies (13 atoms, 30 k-points, bands at 10 k-points): 10 s on 4 vCPUs (AMD EPYC).", "HSE06 single point with band energies (13 atoms, 30 k-points, bands at 6 k-points): 24 s on 16 vCPUs (AMD EPYC).", "r²SCAN+SOC single point with band energies (13 atoms, 30 k-points, with a search for the band edges over many further k-points): 18 s on 16 vCPUs (AMD EPYC).", "r²SCAN+SOC single point with independent-particle optics (13 atoms, 36 k-points, 972-point k-mesh for the optics, 272 bands): 7.5 min on 16 vCPUs (AMD EPYC).", "r²SCAN single point with independent-particle optics (13 atoms, 36 k-points, 972-point k-mesh for the optics, 136 bands): 71 s on 16 vCPUs (AMD EPYC).", "r²SCAN single point with independent-particle optics (13 atoms, 63 k-points, 136 bands, k·p interpolation between the k-points): 48 s on 4 vCPUs (AMD EPYC).", "Together these used 2.7 vCPU-hours."]}}